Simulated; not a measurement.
{"formula": "YTh3O8", "space_group": "C2/m", "property": "relaxed structure and formation energy", "method": {"name": "r²SCAN", "program": "our DFT code", "known_error": "On oxides and halides in our tests, it missed measured formation enthalpies by 0.07 eV per atom and volumes by 1% on average. Its competing phases and elements may have used any of our builds. Put on one zero, their energies agreed within 0.13 meV per atom in nine of ten, but about one magnetic run in fifty ended in another state."}, "notes": ["A learned potential took the relaxation's first steps, and DFT finished it. No distortion of lower symmetry was looked for, except any that an order of spins or orbitals brings, so the crystal may be unstable against one.", "The values with spin–orbit coupling rest on a further run, with no atom moved and the spins started along c. All the others leave it out. In our tests on ThN and ThTe, the coupling raised the formation energy by 0.01 eV per atom in our DFT code, but by 0.06 and 0.03 in VASP.", "The hull is built from a list of measured and predicted phases of these elements, in the same method. Most of those were relaxed by a learned potential and then loosely by DFT, which in a few left the potential's cell as it was.", "In our tests the cohesive energies of 22 transition metals missed by 0.4 eV per atom on average, and a compound carries its elements' errors in proportion.", "In our tests the cohesive energies of Th to Cm missed by up to 1 eV per atom.", "A label such as Th1 counts that element's sites, in the structure's order.", "The formation energy is relative to hcp Y (ferromagnetic in r²SCAN, unlike the real metal; the moments lower that metal by about 40 meV per Y atom), fcc Th and O₂ molecules.", "Thorium has no stable isotope, so this crystal is radioactive.", "Where the moments lie on non-metals, the gap in r²SCAN can be far narrower than a hybrid functional's.", "r²SCAN can choose the wrong magnetic order, or give one to a crystal that really has none."], "caution": "Some of these results are doubtful; see the notes after them.", "values": {"formation_energy_eV_per_atom": -3.88, "energy_above_hull_meV_per_atom": 74, "cohesive_energy_eV_per_atom": 7.6, "band_gap_eV": 0.79, "gap_is_direct": false, "least_direct_gap_eV": 0.98, "density_g_per_cm3": 8.83, "volume_Å3_per_atom": 14.31, "magnetic_order": "ferromagnetic", "kind_of_order_is_decided_in_this_method": false, "net_moment_μB_per_formula_unit": 1.0, "formation_energy_with_spin_orbit_eV_per_atom": -3.879, "band_gap_with_spin_orbit_eV": 0.77, "dimensions_of_bonding": 3, "is_polar": false, "nearest_neighbours_Å": {"Y–O": 2.32, "Th–O": 2.4}, "neighbours": {"Y": "8 O (4 at 2.32, 2 at 2.33 and 2 at 2.50 Å) [YO₈ cube]", "Th1 and Th2": "8 O at 2.40 to 2.44 Å [ThO₈ cube]", "O1": "1 Y at 2.33 Å and 3 Th (1 at 2.40 and 2 at 2.43 Å)", "O2 and O4": "4 Th at 2.40 to 2.43 Å", "O3": "3 Y (2 at 2.32 and 1 at 2.50 Å) and 1 Th at 2.44 Å"}, "shortest_distances_of_other_pairs_Å": {"Y–Th": 3.81, "Y–Y": 3.92, "Th–Th": 3.92}, "lowest_mixture_of_other_formulas": [{"formula": "ThO2", "space_group": "Fm-3m", "share_of_atoms": 0.75, "formation_energy_eV_per_atom": -4.194, "structure_is_from": "the Materials Project"}, {"formula": "Y2O3", "space_group": "Ia-3", "share_of_atoms": 0.208, "formation_energy_eV_per_atom": -3.871, "structure_is_from": "the Materials Project"}, {"formula": "O2", "space_group": "C2/m", "share_of_atoms": 0.042, "formation_energy_eV_per_atom": -0.028, "structure_is_from": "the Materials Project"}], "energy_above_that_mixture_meV_per_atom": 74}, "structure": {"cell": {"a": 6.756, "b": 3.993, "c": 13.01, "beta": 101.85}, "sites": [["Y", "2a", 0, 0, 0], ["Th", "2d", 0, 0.5, 0.5], ["Th", "4i", 0.2702, 0, 0.7549], ["O", "4i", 0.0394, 0, 0.1818], ["O", "4i", 0.1917, 0, 0.564], ["O", "4i", 0.3344, 0, 0.9466], ["O", "4i", 0.4219, 0, 0.3093]], "relaxed_in": "r²SCAN", "before_relaxation": {"source": "a guess, made by putting other elements into another crystal's structure, and relaxing or resizing it with learned potentials", "space_group": "R-3m", "cell": {"a": 3.932, "c": 38.172}, "sites": [["Y", "3a", 0, 0, 0], ["Th", "3b", 0, 0, 0.5], ["Th", "6c", 0, 0, 0.253], ["O", "6c", 0, 0, 0.0619], ["O", "6c", 0, 0, 0.1875], ["O", "6c", 0, 0, 0.3126], ["O", "6c", 0, 0, 0.4372]]}}, "notes_on_the_results": {"notes": ["The crystal's relaxation began in space group R-3m with 12 atoms in the primitive cell, and didn't keep that symmetry.", "Through its 8 O, Y shares edges with 6 Y and 6 Th. Through its 8 O, Th1 shares edges with 12 Th. Through its 8 O, Th2 shares edges with 3 Y and 9 Th.", "Another structure of this formula, one built by analogy in space group Cmmm, lies 19 meV per atom above the crystal.", "The magnetic order is undecided, since an order that lay near or below parallel spins in rougher runs has no final run on this structure.", "The band gap is indirect, from a point near k = (0.83, 0.24, −0.23) to the zone-boundary point k = (0.5, 0.5, 0). Both edges of the gap belong to the minority spin. The least direct gap within one spin lies at the zone-boundary point k = (0.5, 0.5, −0.5). Here k is in the reciprocal axes of the conventional cell."]}, "run_times": {"relaxation_and_ground_state": ["The learned potential PET-MAD, first guess at the structure, which DFT may not use (12 atoms): 12 s on 4 vCPUs (AMD EPYC).", "Our DFT code, r²SCAN single point, 5 runs (12 atoms): from 9 s (169 k-points, light settings) to 16 s (196 k-points, spin-polarised, light settings) on 4 vCPUs (Intel Xeon), summing to 62 s.", "Our DFT code, r²SCAN single point, 12 runs (spin-polarised): from 8 s (12 atoms, 240 k-points) to 5.4 min (48 atoms, 400 k-points, light settings) on 16 vCPUs, summing to 8.7 min.", "Our DFT code, r²SCAN relaxation, 2 runs (spin-polarised): 12 s (12 atoms, 256 k-points, 6 steps) and 51 s (24 atoms, 120 k-points, 9 steps) on 16 vCPUs (Intel Xeon).", "Our DFT code, r²SCAN single point (12 atoms, 169 k-points, spin-polarised, light settings): 58 s on 4 vCPUs (Intel Xeon).", "Our DFT code, r²SCAN single point (24 atoms, 100 k-points, spin-polarised, light settings): 50 s on 16 vCPUs (Intel Xeon).", "Our DFT code, r²SCAN single point with band energies, 4 runs (12 atoms, spin-polarised): from 9 s (240 k-points, bands at 29 k-points) to 85 s (240 k-points, bands at 222 k-points) on 16 vCPUs (Intel Xeon), summing to 2.0 min.", "Our DFT code, r²SCAN+SOC single point with band energies (12 atoms, 100 k-points, bands at 20 k-points): 22 s on 16 vCPUs (Intel Xeon).", "Together these used 3.6 vCPU-hours."]}}